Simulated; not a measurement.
{"material": "amorphous Al₅₄Si₄₆ oxide", "family": "amorphous high-κ oxides", "design": {"base": "Al", "second": "Si", "second_percent": 46, "third": null, "third_percent": 0, "fourth": null, "fourth_percent": 0, "nitrogen": 0}, "nominal_atomic_percent": {"Al": 19.78, "O": 63.37, "Si": 16.85}, "method": "One cell of this glass, which learned potentials quenched from the melt and DFT then relaxed. One cell's values scatter about the glass's. Springs kept the hot anions from pairing. So fast a quench leaves more disorder than a real glass has, and the composition may really crystallise or unmix. VASP then calculated the cells in r²SCAN+rVV10 at one k-point, without spin. A cell counts as relaxed if no force is over 0.15 eV/Å. A learned potential proposes how the ions follow a strain or a field, and directions in which it slides are pinned. That can leave one cell's modulus a fifth too high. The moduli are Voigt's averages, an upper bound. Neighbours are counted within 1.32 times the cation's usual distance to its three nearest anions, and their means are over the cations. The mean bond length averages each kind of bond's median. The formation energy is from the elements' crystals and molecules, whose runs had their own cutoff and k-meshes, with no correction. The electrons' responses are plain r²SCAN's. The spectrum is of independent electrons on a finer mesh, with the empty bands raised by HSE06's shift. Tauc's line is fitted where α is 30,000 to 200,000 per cm, and no gap is given where it ends well below the cells' lowest transitions. The index is at 633 nm, from ε∞ in a finite field, with that spectrum's dispersion.", "check_against_measurements": {"summary": "Against measurements on dense films and bulk glasses of oxides and oxynitrides, this method's mean error, and its root-mean-square error in a change, were: density 1% low and 5% (45 cases); Young's modulus 18% low and 21% (29 cases); index 1% high and 3% (34 cases); dielectric constant κ 3% low and 37% (76 cases); Tauc gap 13% low and 23% (31 cases, and 1 with no value). Over amorphous materials of all sorts, they were 1% high and 2% for 50 bond lengths, and 1% high and 13% for 53 coordination numbers. No formation energy or thermal conductivity was compared.", "properties": {"density": {"bar": "met", "least_change_taken_as_resolved": "12%"}, "Young's modulus": {"bar": "missed, with an error in a change of 21% (23% among films), against a bar of 11% and 64% for predicting no change", "least_change_taken_as_resolved": "26%"}, "refractive index": {"bar": "missed, with an error in a change of 4.1% among films, against a bar of 3.5% and 19% for predicting no change", "least_change_taken_as_resolved": "7%"}, "dielectric constant κ": {"bar": "missed, with an error in a change of 37% (45% among films), against a bar of 15% and 90% for predicting no change", "least_change_taken_as_resolved": "57%"}, "Tauc gap": {"bar": "missed, with an error in a change of 23%, against a bar of 9% and 39% for predicting no change", "least_change_taken_as_resolved": "26%"}, "mean bond length": {"bar": "missed, with an error in a change of 2.7% among films, against a bar of 2% and 22% for predicting no change", "least_change_taken_as_resolved": "4%"}, "mean coordination number": {"bar": "missed, with an error in a change of 13% (15% among films), against a bar of 10% and 69% for predicting no change", "least_change_taken_as_resolved": "17%"}}}, "atoms_in_the_cell": {"Al": 20, "O": 64, "Si": 17}, "density_g_per_cm3": 2.563, "mean_coordination": 4.162, "mean_bond_length_angstrom": 1.713, "formation_energy_ev_per_atom": -3.052, "failures": ["It gave no elastic constants. They came out unstable, which this method's noise can cause."], "structure_from_the_learned_potential": {"cubic_cell_side_angstrom": 10.977, "positions_angstrom": {"Al": [[7.246, 4.328, 2.967], [8.547, 7.594, 3.183], [9.523, 0.894, 6.2], [0.357, 9.462, 6.388], [3.219, 0.876, 2.709], [8.119, 1.689, 8.598], [8.692, 0.69, 0.503], [0.635, 6.04, 6.394], [3.605, 8.717, 3.812], [2.43, 6.042, 3.382], [6.353, 0.636, 6.442], [10.113, 3.174, 7.386], [1.414, 2.389, 9.865], [1.137, 10.325, 2.496], [1.37, 4.993, 8.867], [10.029, 3.605, 4.637], [7.125, 2.085, 4.372], [8.813, 9.09, 7.038], [7.162, 3.459, 10.834], [8.883, 5.736, 1.412]], "O": [[4.554, 0.998, 1.672], [3.676, 9.819, 8.053], [2.959, 3.227, 9.519], [8.261, 2.049, 10.317], [10.19, 7.213, 3.622], [7.816, 4.325, 1.231], [8.296, 3.472, 4.223], [5.478, 2.978, 10.79], [8.242, 3.345, 7.749], [6.12, 7.796, 7.927], [7.931, 1.155, 5.616], [1.616, 10.568, 6.587], [1.829, 7.701, 3.325], [7.096, 0.529, 1.095], [0.897, 3.111, 0.629], [8.739, 7.565, 1.351], [5.758, 4.891, 3.661], [1.255, 8.863, 9.513], [8.139, 5.898, 3.046], [9.698, 1.359, 7.904], [5.238, 9.127, 3.414], [10.494, 5.315, 1.1], [3.162, 3.081, 6.239], [9.936, 7.65, 10.128], [9.946, 1.381, 1.513], [2.816, 10.163, 3.026], [5.696, 2.182, 5.509], [6.52, 2.599, 2.726], [6.865, 5.425, 7.054], [6.475, 0.402, 3.591], [0.392, 6.483, 8.245], [3.178, 10.191, 10.603], [6.414, 9.992, 5.754], [1.909, 5.313, 4.941], [5.428, 3.521, 8.268], [7.313, 4.736, 9.651], [4.38, 5.348, 5.822], [7.889, 9.692, 8.326], [1.14, 0.688, 9.98], [6.139, 7.108, 5.253], [7.856, 9.046, 3.71], [3.469, 1.951, 3.999], [1.595, 5.437, 10.483], [2.143, 5.252, 7.307], [0.872, 9.783, 0.911], [1.429, 1.151, 2.323], [4.085, 0.538, 6.215], [5.609, 9.807, 9.711], [10.925, 3.276, 3.16], [0.624, 7.769, 5.694], [7.371, 8.063, 10.271], [9.096, 10.022, 0.082], [10.444, 8.806, 7.792], [4.308, 1.151, 9.221], [3.372, 8.964, 5.528], [0.41, 3.467, 8.701], [9.762, 10.171, 5.972], [8.353, 7.544, 6.472], [0.264, 9.677, 3.865], [6.672, 1.016, 8.052], [4.006, 6.804, 3.688], [10.449, 4.71, 6.129], [10.434, 2.309, 5.764], [2.043, 5.075, 2.058]], "Si": [[4.566, 2.736, 9.478], [8.78, 8.47, 10.951], [1.011, 4.845, 0.866], [6.862, 7.001, 6.713], [6.701, 8.858, 9.028], [0.22, 2.245, 1.965], [6.903, 4.292, 8.175], [1.56, 10.16, 10.49], [0.056, 7.918, 9.013], [4.068, 1.984, 5.448], [3.183, 10.159, 6.566], [0.431, 8.091, 4.042], [6.489, 9.767, 4.144], [4.219, 10.535, 9.408], [5.166, 6.029, 4.564], [6.071, 1.129, 2.109], [2.978, 4.659, 6.053]]}}, "structure_relaxed_by_dft": {"cubic_cell_side_angstrom": 10.975, "positions_angstrom": {"Al": [[7.244, 4.325, 2.971], [8.553, 7.59, 3.177], [9.524, 0.897, 6.198], [0.358, 9.467, 6.356], [3.219, 0.876, 2.71], [8.119, 1.689, 8.594], [8.7, 0.692, 0.494], [0.635, 6.043, 6.396], [3.606, 8.711, 3.804], [2.442, 6.038, 3.372], [6.346, 0.631, 6.446], [10.115, 3.179, 7.377], [1.398, 2.39, 9.857], [1.136, 10.329, 2.511], [1.37, 4.997, 8.863], [10.034, 3.613, 4.636], [7.128, 2.09, 4.383], [8.825, 9.091, 7.047], [7.163, 3.453, 10.832], [8.877, 5.726, 1.412]], "O": [[4.559, 0.99, 1.677], [3.659, 9.812, 8.059], [2.949, 3.225, 9.519], [8.267, 2.055, 10.313], [10.197, 7.211, 3.61], [7.809, 4.317, 1.236], [8.302, 3.468, 4.218], [5.481, 2.965, 10.778], [8.243, 3.348, 7.749], [6.115, 7.801, 7.925], [7.928, 1.154, 5.626], [1.62, 10.573, 6.568], [1.84, 7.701, 3.316], [7.11, 0.549, 1.099], [0.894, 3.11, 0.62], [8.744, 7.558, 1.349], [5.761, 4.888, 3.669], [1.253, 8.858, 9.527], [8.134, 5.897, 3.046], [9.697, 1.362, 7.9], [5.236, 9.133, 3.406], [10.485, 5.306, 1.098], [3.161, 3.075, 6.25], [9.916, 7.647, 10.1], [9.948, 1.38, 1.508], [2.814, 10.163, 3.033], [5.699, 2.186, 5.514], [6.511, 2.602, 2.74], [6.864, 5.429, 7.054], [6.486, 0.404, 3.595], [0.4, 6.487, 8.238], [3.171, 10.193, 10.615], [6.409, 9.987, 5.756], [1.908, 5.312, 4.932], [5.42, 3.52, 8.258], [7.305, 4.734, 9.652], [4.375, 5.347, 5.824], [7.897, 9.688, 8.335], [1.125, 0.687, 9.979], [6.134, 7.115, 5.256], [7.859, 9.04, 3.708], [3.471, 1.94, 4.008], [1.588, 5.446, 10.477], [2.138, 5.242, 7.303], [0.865, 9.781, 0.93], [1.431, 1.154, 2.327], [4.103, 0.532, 6.224], [5.601, 9.808, 9.712], [10.926, 3.278, 3.157], [0.629, 7.763, 5.688], [7.358, 8.059, 10.278], [9.092, 10.018, 0.077], [10.459, 8.81, 7.776], [4.29, 1.149, 9.206], [3.377, 8.961, 5.523], [0.404, 3.47, 8.695], [9.752, 10.174, 5.971], [8.357, 7.55, 6.475], [0.279, 9.675, 3.893], [6.668, 1.017, 8.058], [4.011, 6.807, 3.689], [10.443, 4.713, 6.126], [10.433, 2.309, 5.753], [2.039, 5.065, 2.058]], "Si": [[4.556, 2.734, 9.47], [8.776, 8.463, 10.946], [1.01, 4.846, 0.86], [6.863, 7.005, 6.713], [6.696, 8.86, 9.033], [0.226, 2.249, 1.959], [6.9, 4.291, 8.171], [1.548, 10.16, 10.501], [0.059, 7.92, 9.004], [4.072, 1.982, 5.458], [3.188, 10.156, 6.563], [0.443, 8.08, 4.038], [6.491, 9.765, 4.145], [4.206, 10.532, 9.413], [5.166, 6.03, 4.568], [6.075, 1.131, 2.117], [2.973, 4.655, 6.05]]}}, "run_times": ["melt and quench on the learned potential PET-MAD-S 1.6 (with VASP's single points, to correct its pressure), 6 runs (101 atoms): 6,151 to 7,546 s each on 4 vCPUs (AMD EPYC).", "r²SCAN+rVV10 relaxation in VASP, 6 runs (101 atoms): 190 to 392 s each on 16 vCPUs (AMD EPYC, Intel Xeon).", "r²SCAN response to a field in VASP, 4 runs (101 atoms): 513 to 1,297 s each on 16 vCPUs (AMD EPYC, Intel Xeon).", "r²SCAN+rVV10 force constants in VASP, 4 runs (101 atoms): 355 to 658 s each on 16 vCPUs (AMD EPYC).", "r²SCAN+rVV10 elastic constants in VASP, 5 runs (101 atoms): 469 to 1,072 s each on 16 vCPUs (AMD EPYC, Intel Xeon).", "HSE06 levels in VASP, 4 runs (101 atoms): 97 to 176 s each on 16 vCPUs (AMD EPYC, Intel Xeon).", "r²SCAN optical spectrum in VASP, 4 runs (101 atoms): 340 to 566 s each on 16 vCPUs (AMD EPYC).", "r²SCAN+rVV10 elastic constants in VASP, with no result: 901 s on 16 vCPUs (AMD EPYC)."]}